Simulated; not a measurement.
{"material": "amorphous Al₇₅Y₂₅ oxide", "nominal_atomic_percent": {"Al": 30.0, "O": 60.0, "Y": 10.0}, "how_its_cells_were_made": "The learned potential PET-MAD-S 1.6 cooled 6 melts of about 100 atoms (starting temperature 3300 to 3900 K) at 72 to 85 K/ps, with its pressure corrected to DFT's, to 45% of their starting temperature, and then to 300 K in a few ps. VASP, in r²SCAN+rVV10 without spin, then relaxed each glass's atoms and volume at 0 K. Springs kept the hot anions from pairing. So fast a quench leaves more disorder than a real glass has, and the composition may really crystallise or unmix.", "cell": "Number 1 of 6. One cell's values scatter about the glass's.", "atoms_in_the_cell": {"Al": 30, "O": 60, "Y": 10}, "structure": {"method": "A learned potential's quench, last relaxed in r²SCAN+rVV10 by our DFT code.", "cubic_cell_side_angstrom": 10.487, "positions_angstrom": {"Al": [[6.04, 5.6, 5.53], [7.34, 1.92, 8.53], [0.2, 8.57, 5.55], [7.89, 0.55, 2.8], [4.24, 2.35, 9.32], [1.51, 0.17, 3.34], [3.1, 8.04, 5.83], [0.84, 8.38, 8.86], [5.86, 4.25, 3.08], [7.1, 8.27, 4.01], [7.77, 7.58, 6.77], [8.65, 4.4, 6.46], [9.35, 6.66, 4.2], [3.72, 1.69, 4.26], [6.04, 2.15, 5.23], [8.51, 3.46, 3.92], [1.82, 6.11, 7.11], [6.42, 4.64, 8.19], [4.57, 7.22, 3.03], [1.8, 7.47, 2.79], [9.7, 6.05, 8.54], [3.68, 3.82, 6.88], [4.31, 5.92, 0.82], [6.19, 10.1, 0.35], [6.41, 7.37, 10.2], [1.02, 2.84, 2.27], [5.01, 10.27, 2.79], [3.71, 7.55, 8.9], [3.85, 3.19, 1.69], [10.14, 1.38, 0.6]], "O": [[0.22, 9.29, 7.44], [9.07, 5.06, 4.75], [2.32, 4.72, 6.19], [10.2, 4.92, 7.24], [2.32, 3.97, 1.92], [1.95, 2.05, 4.05], [7.51, 9.35, 7.02], [0.51, 10.18, 4.81], [9.12, 2.86, 5.73], [5.58, 7.0, 1.23], [6.64, 1.5, 6.77], [5.07, 4.41, 1.32], [5.36, 8.18, 8.97], [0.26, 3.12, 0.61], [0.69, 0.86, 9.65], [5.56, 8.66, 3.3], [6.59, 3.89, 4.87], [3.74, 1.99, 0.48], [3.18, 3.46, 8.51], [9.16, 0.25, 1.62], [5.3, 5.78, 3.86], [4.63, 2.9, 3.23], [1.47, 9.16, 2.21], [0.95, 6.6, 8.65], [3.21, 6.6, 2.02], [8.63, 7.39, 8.34], [5.14, 4.84, 6.94], [0.59, 6.67, 1.62], [5.3, 0.71, 4.44], [10.26, 8.68, 10.16], [7.52, 4.03, 2.48], [1.06, 1.12, 1.85], [8.18, 7.24, 3.04], [6.66, 5.69, 9.61], [4.58, 9.72, 0.97], [8.9, 1.11, 7.94], [7.43, 5.68, 6.82], [8.56, 2.14, 10.2], [0.99, 2.12, 6.98], [10.16, 3.21, 3.3], [3.89, 0.76, 8.63], [6.43, 0.52, 1.88], [4.19, 2.5, 5.82], [9.13, 7.69, 5.65], [3.46, 9.64, 6.39], [6.46, 7.42, 5.48], [9.6, 5.07, 9.95], [6.62, 0.38, 9.3], [1.43, 7.47, 6.1], [3.31, 0.3, 3.07], [8.05, 9.74, 4.0], [3.37, 6.13, 9.88], [7.41, 8.75, 0.22], [7.74, 1.8, 4.02], [3.45, 6.97, 7.25], [5.91, 3.04, 9.13], [3.18, 7.73, 4.12], [0.33, 7.57, 3.88], [7.98, 3.64, 8.03], [2.49, 8.86, 9.21]], "Y": [[1.25, 5.24, 0.31], [0.76, 3.41, 5.31], [1.97, 0.36, 7.58], [8.66, 9.63, 8.95], [2.61, 10.46, 0.51], [8.7, 0.62, 5.83], [5.41, 10.13, 7.4], [10.22, 2.77, 8.64], [7.8, 4.09, 0.33], [9.7, 8.47, 1.74]]}}, "density": {"method": "The volume that VASP's r²SCAN+rVV10 gave after the learned potential's quench.", "known_error": "It was 4% from the measured density (root mean square) in 45 oxide glasses and dense films.", "g_per_cm3": 3.83}, "thermal_conductivity": {"method": "Calculated by the harmonic theory of Allen and Feldman, in r²SCAN+rVV10 without spin, by our plane-wave PAW DFT code. That relaxed the cell's atoms again at its volume, to 0.003 eV/Å, and found its force constants by perturbation theory, at 500 eV and Γ. They were interpolated to 4×4×4 wavevectors, with the long-ranged forces of the Born charges. A mode's diffusivity sums its couplings to the others by the heat flux, and we gave that sum's delta function a Gaussian's standard deviation of 1.4 meV, which is four spacings of the lower half of the modes. The modes have Bose–Einstein statistics, and the structure is frozen at every temperature. Anharmonicity, the long free paths of sound waves, any electrons' heat and a film's interfaces are left out.", "known_error": "It usually reads low, and it failed its check on films. For about 55 bulk oxide glasses at room temperature, it gave a median 0.8 of the measured value, and 0.65 to 1.1 for eight in ten. About a quarter of those were measured as diffusivities, which we multiplied by our own heat capacities. For 19 oxide and nitride films the median was 0.8 too, but that range was 0.5 to 1.6, and it predicted the changes between one laboratory's films no better than assuming none. In–Zn and In–Ga–Zn oxides read 0.45 to 0.75, and no oxide of Hf or Zr could be checked. Other temperatures are nearly unchecked, and the cold values can be much lower still, as Si₃N₄'s was at 100 K.", "at_300_k_w_per_m_k": 1.16, "along_x_y_and_z_at_300_k_w_per_m_k": [1.16, 1.12, 1.19], "by_temperature_w_per_m_k": {"100 K": 0.473, "150 K": 0.719, "200 K": 0.909, "250 K": 1.05, "300 K": 1.16, "400 K": 1.29, "500 K": 1.37, "600 K": 1.42}}, "dielectric_response": {"method": "Perturbation theory in r²SCAN+rVV10 by our DFT code, on a shifted 2×2×2 mesh, with the ions' part from the harmonic modes at Γ. One soft mode can dominate that part in a cell.", "known_error": "These weren't themselves checked against measurements. In 356 oxide cells both constants were a median 2% above those of a method in VASP, whose static constant erred by about 25% against measured oxides. That one was 1.6 to 1.8 times too high for five of nine films with much La or Zr, and only 0.4 to 0.6 of the four highest measured constants, those of Nb₂O₅, SrTa₂O₆, LaLuO₃ and a bismuth borate.", "electronic_dielectric_constant": 3.15, "static_dielectric_constant": 11.8, "mean_born_charges_e": {"Al": 2.76, "O": -1.98, "Y": 3.62}}, "run_times": ["r²SCAN+rVV10 relaxation, perturbation theory with a field and Allen–Feldman sums in our DFT code (100 atoms): 373 s on 16 vCPUs (AMD EPYC)."]}